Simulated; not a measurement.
{"formula": "Rh8InSb2", "space_group": "Immm", "property": "electric field gradients and quadrupole couplings", "method": {"name": "r²SCAN", "program": "dft", "known_error": "In our tests on 74 crystals, 83 quadrupole couplings of various elements lay typically 10% from the measured ones, and within 25% four times in five, though small ones can be far off."}, "notes": ["The gradients are for atoms at rest. Vzz is the tensor's principal value of largest size. A coupling is the size of eQVzz/h, for the isotope's tabulated quadrupole moment Q (Stone, IAEA, INDC(NDS)-0833, 2021). A site's number counts its element's sites in the structure's order.", "Spin–orbit coupling is left out, which can move the gradients at and beside In and Sb. In our tests it moved some heavy elements' by next to nothing, and Bi's in Bi₂Se₃ by over half."], "caution": "Some of these results are doubtful; see the notes after them.", "structure": {"cell": {"a": 4.04, "b": 7.247, "c": 12.052}, "sites": [["Rh", "4g", 0, 0.2643, 0], ["Rh", "4i", 0, 0, 0.1598], ["Rh", "8l", 0, 0.2457, 0.3307], ["In", "2b", 0, 0.5, 0.5], ["Sb", "4j", 0.5, 0, 0.3319]], "relaxed_in": "r²SCAN", "starting_structure": "a calculated one from the Alexandria database"}, "values": {"sites": {"Rh1": {"Vzz_1e21_V_per_m2": -2.55, "asymmetry": 0.19}, "Rh2": {"Vzz_1e21_V_per_m2": -1.97, "asymmetry": 0.43}, "Rh3": {"Vzz_1e21_V_per_m2": 2.55, "asymmetry": 0.01}, "In": {"Vzz_1e21_V_per_m2": -0.5, "asymmetry": 0.36, "isotope": "115In", "quadrupole_coupling_size_MHz": 9.28, "highest_NQR_line_MHz": 1.53}, "Sb": {"Vzz_1e21_V_per_m2": -4.7, "asymmetry": 0.37, "Vzz_axis": "along b", "isotope": "121Sb", "quadrupole_coupling_size_MHz": 61.7, "highest_NQR_line_MHz": 18.0}}}, "ground_state": {"method": "r²SCAN", "program": "dft", "energy_above_hull_meV_per_atom": 82, "magnetic_order": "none"}, "notes_on_the_results": {"notes": ["By Löwdin's projections, Sb's p orbital along the axis of Vzz holds 1.10 electrons, and the two across it 1.06 each on average. These counts move charge from anions to cations, so they compare only between sites with like neighbours, and to about 0.03 electron. In our tests an imbalance of under 0.2 electron followed the gradient poorly.", "At Rh1, Rh2, Rh3 and In, a coarser mesh of k-points may change the gradient by up to a quarter, or by 0.04 × 10²¹ V/m² where it is small."]}, "run_times": {"this_property": ["r²SCAN single point with electric field gradients (11 atoms, 1,080 k-points): 23 s on 16 vCPUs (Intel Xeon).", "r²SCAN single point with electric field gradients (11 atoms, 480 k-points): 38 s on 4 vCPUs (Intel Xeon).", "r²SCAN single point (11 atoms, 480 k-points): 66 s on 4 vCPUs (Intel Xeon).", "Together these used 13 vCPU-minutes."]}}